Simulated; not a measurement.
{"formula": "Ta2Ru3Ge", "space_group": "P4/mmm", "property": "orbital make-up of the electronic states", "method": {"name": "r²SCAN, with Löwdin's projections of the states", "program": "our DFT code", "known_error": "In our tests on 61 crystals, our DFT code and VASP agreed within 0.05 eV on a centre and 1 point on a share nine times in ten, but another choice of orbitals often changes a share by 10 to 60% of itself, and typically moves a centre by 0.1 eV, or by 0.3 for an early metal's d and 0.7 for a metal's p."}, "notes": ["Our DFT code projects the states on free atoms' orbitals, made orthogonal by Löwdin's method, and our own script averages over energy, so counts and shares are approximate.", "A shell's centre is the mean energy of the middle 80% of its filled states, over all its element's atoms, and its marks are the means around their 10% and 90% points. Its count includes its share of the bonds, so a formally empty shell has one too.", "Energies are from the Fermi level, and states are counted down to −12 eV, or −17 for Ta 5d, Ge 4s and Ge 4p. A shell may have gaps between its marks, so its centre is a mean and needn't be a level. Weight in a distant band can pull a mark far out, and the centre too.", "Densities of states are of both spins, and are converged to about 5%, except beside narrow peaks and in dips. Those at the Fermi level are averaged over about 0.1 eV, so beside a steep edge they take in its tail.", "The rest of the states lies in shells that aren't named, such as most elements' outer s, or in no orbital, as between the atoms. Most metals' empty p shells aren't projected on, so their neighbours' counts and shares take in part of that weight.", "These states are calculated without spin–orbit coupling, which would split Ta 5d."], "caution": "The crystal's structure or ground state is in some doubt; see the notes after the results.", "structure": {"cell": {"a": 3.031, "c": 9.783}, "sites": [["Ta", "2g", 0, 0, 0.1728], ["Ru", "1c", 0.5, 0.5, 0], ["Ru", "2h", 0.5, 0.5, 0.3495], ["Ge", "1b", 0, 0, 0.5]], "relaxed_in": "r²SCAN", "starting_structure": "a calculated one from the Alexandria database"}, "values": {"filled_shells": {"Ta 5d": {"electrons_per_atom": 3.8, "centre_eV": -3.35, "lower_mark_eV": -5.5, "upper_mark_eV": -0.7}, "Ru 4d": {"electrons_per_atom": 7.4, "centre_eV": -3.25, "lower_mark_eV": -5.5, "upper_mark_eV": -1.3}, "Ge 4s": {"electrons_per_atom": 1.3, "centre_eV": -10.31, "lower_mark_eV": -12.2, "upper_mark_eV": -5.0}, "Ge 4p": {"electrons_per_atom": 2.7, "centre_eV": -5.01, "lower_mark_eV": -8.1, "upper_mark_eV": -1.9}}, "states_at_the_fermi_level_per_eV_per_atom": 0.61, "mean_states_per_eV_per_atom_in_ranges_from_the_fermi_level": {"−1.5 to 0 eV": 0.48, "−0.3 to 0 eV": 0.67, "0 to 0.3 eV": 0.69, "0 to 1.5 eV": 0.9}, "shares_at_the_fermi_level_percent": {"Ta 5d": 46, "Ru 4d": 42, "Ge 4s": 3, "Ge 4p": 2, "the rest": 7}, "states_at_the_fermi_level_per_eV_per_atom_of_its_element": {"Ta 5d": 0.84, "Ru 4d": 0.52, "Ge 4s": 0.1, "Ge 4p": 0.073}}, "ground_state": {"method": "r²SCAN", "program": "our DFT code", "energy_above_hull_meV_per_atom": 110, "magnetic_order": "antiferromagnetic"}, "notes_on_the_results": {"notes": ["Within 1.5 eV of the Fermi level the density of states, per eV and atom and averaged over about 0.1 eV, is highest (1.08) at +0.85 eV. Within 1.5 eV of the Fermi level it is lowest (0.24) at −0.80 eV.", "The remaining notes are on the crystal's structure and ground state.", "Only some starts reach its moments, and DFT often gives such a metal moments that the real one lacks, so this one's may not be real."]}, "run_times": {"this_property": ["Our DFT code, r²SCAN single point with density of states (12 atoms, 432 k-points, 3,168-point k-mesh for the density of states, spin-polarised): 99 s on 16 vCPUs (AMD EPYC)."]}}